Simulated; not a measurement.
{"formula": "CmNbO4", "space_group": "P2/c", "property": "refractive index and optical absorption", "method": {"name": "r²SCAN by independent particles, moved to HSE06's gap, without excitons, local fields, phonons or spin–orbit coupling", "program": "dft", "known_error": "We have no test on magnets, and in our tests on 54 other crystals with direct gaps over 1.2 eV, it missed the refractive index measured below the gap by 3% on average."}, "notes": ["In a magnet one shift for all transitions is crude, and those within an ion's own shell, which colour many such crystals, are missing. If p, d or f levels of Cm form a band edge, spin–orbit coupling mixes them, which can brighten a weak or forbidden transition, though not one that parity forbids, and can shrink the spread between polarisations. r²SCAN misplaces the f levels of Cm, so the transitions from or to them are unreliable.", "Spin–orbit coupling, which is left out, narrows the band gap by an estimated 0.42 eV, and may move the onsets by as much.", "The onsets share the error of HSE06's gap. We have no test on such magnets, and in our tests on four magnetic dioxides of actinides HSE06 missed the measured gap by 0.3 eV on average.", "The remaining notes are on the crystal's structure and ground state.", "Nearly all the compounds of Cm from which the hull is built are copies of like elements' compounds, so a missing competing phase is likelier than usual.", "In a wide-gap oxide of Ti, V, Nb, Ta, Mo or W, the gap in r²SCAN is typically 0 to 15% below the measured edge of absorption, by our tests.", "With spin–orbit coupling a gap in r²SCAN is usually too narrow, so it needn't be nearer the real one than the gap without.", "r²SCAN can choose the wrong magnetic order, or give one to a crystal that really has none."], "values": {"refractive_index_at_long_wavelengths": 2.15, "electronic_permittivity": 4.63, "refractive_index_at_589_nm": 2.2, "refractive_index_at_589_nm_by_polarisation": {"at 9° from c": 2.14, "along b": 2.17, "nearly perpendicular to the bc plane": 2.29}, "birefringence_at_long_wavelengths": 0.135, "birefringence_at_589_nm": 0.15, "abbe_number": 34, "onset_of_direct_absorption_at_1_per_μm_eV": 4.81, "onset_above_band_gap_eV": 0.22, "onset_of_direct_absorption_at_10_per_μm_eV": 4.93, "direct_absorption_at_589_nm_per_μm": 0, "efficiency_of_an_ideal_solar_cell_0.5_μm_thick_by_direct_absorption_percent": 0.0}, "structure": {"cell": {"a": 5.211, "b": 5.574, "c": 5.419, "beta": 95.84}, "sites": [["Cm", "2e", 0, 0.2398, 0.25], ["Nb", "2f", 0.5, 0.6963, 0.25], ["O", "4g", 0.258, 0.0886, 0.6045], ["O", "4g", 0.2701, 0.4391, 0.9819]], "relaxed_in": "r²SCAN", "starting_structure": "a guess, made by putting other elements into another crystal's structure, with its cell estimated from like compounds, by learned potentials and a fit to DFT's volumes"}, "ground_state": {"method": "r²SCAN", "program": "dft", "energy_above_hull_meV_per_atom": 0, "magnetic_order": "antiferromagnetic"}, "notes_on_the_results": {"notes": ["Every transition is moved up by 1.52 eV, which makes the least direct gap 4.81 eV, as in HSE06. The band gap in HSE06 is 4.59 eV, and without phonons nothing is absorbed between the two.", "The transition across r²SCAN's least direct gap is weak: its Kane energy 2|p|²/m is 0.07 eV, as a mean over polarisations. The first transition at that point whose mean Kane energy is 1 eV or more lies 1.91 eV higher.", "Some polarisation reaches 1 per μm at 4.81 eV, and at 5.00 eV all of them do, a spread of 0.19 eV. The first polarisation lies along a and the last perpendicular to the ab plane, 89° apart.", "Up to 12 eV, the mean ε₂, smoothed by 0.1 eV, has 5 peaks, of which the lowest in energy and the most prominent are 2.7 at 5.5 eV, 5.8 at 7.0 eV, 5.6 at 8.0 eV and 6.0 at 10.9 eV."]}, "run_times": {"this_property": ["HSE06 single point with band energies (24 atoms, 18 k-points, bands at 9 k-points, spin-polarised): 5.6 min on 16 vCPUs (Intel Xeon).", "r²SCAN single point with independent-particle optics, 2 runs (24 atoms, 128 k-points, spin-polarised): 44 s (1 k-point for the optics, 105 empty bands) and 23 min (137 empty bands, k·p interpolation between the k-points) on 16 vCPUs (Intel Xeon).", "Together these used 7.8 vCPU-hours."]}}